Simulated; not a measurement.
{"formula": "BaSr", "space_group": "Fd-3m", "property": "plasma frequency and Fermi velocity", "method": {"name": "r²SCAN", "program": "The DFT code and BoltzTraP2 26.3.1", "known_error": "In our tests on 28 metals, its plasma frequencies missed the measured ones by 13% in the median and were mostly too high, most of all in the magnets Fe and FeSn, at 1.7 and 2.6 times the measured."}, "notes": ["BoltzTraP2 interpolated the bands from 826 irreducible k-points. The sums over the Fermi surface are at 300 K, without spin–orbit coupling, averaged over magnetic domains. The plasma frequency is Drude's, unscreened. All electrons are taken to have one mean free path λ, which isn't calculated. Correlations that make electrons heavier are left out.", "These are the figures of the magnetic order that is given, and can change much with that order."], "caution": "The crystal's structure or ground state is in some doubt; see the notes after the results.", "structure": {"origin_choice": 2, "cell": {"a": 9.871}, "sites": [["Ba", "8a", 0.125, 0.125, 0.125], ["Sr", "8b", 0.375, 0.375, 0.375]], "relaxed_in": "r²SCAN", "starting_structure": "a calculated one from the Alexandria database"}, "values": {"plasma_frequency_eV": 1.59, "rms_fermi_velocity_1e5_m_per_s": 2.62, "resistivity_times_mean_free_path_1e-16_ohm_m2": 57.5}, "ground_state": {"method": "r²SCAN", "program": "dft", "energy_above_hull_meV_per_atom": 12, "magnetic_order": "antiferromagnetic"}, "notes_on_the_results": {"notes": ["On their own k-mesh, these sums have 0.85 states per eV and atom at the Fermi level.", "The remaining notes are on the crystal's structure and ground state.", "The crystal lies 12 meV per atom above another structure of this formula, one built by analogy in space group C2/m.", "Only some starts reach its moments, and DFT often gives such a metal moments that the real one lacks, so this one's may not be real.", "In its magnetic order, a distortion shifts atoms by up to 0.06 Å, which is averaged out in the structure that is given."]}, "run_times": {"this_property": ["r²SCAN single point with band energies, 9 runs (8 atoms, 512 k-points, spin-polarised): from 26 s (bands at 28 k-points) to 1.9 min (bands at 826 k-points) on 16 vCPUs (Intel Xeon), summing to 11 min.", "BoltzTraP2, band interpolation and Boltzmann transport, 5 runs (8 atoms, 16 bands): from 4 s (396 irreducible k-points) to 8 s (826 irreducible k-points) on 4 vCPUs (AMD EPYC), summing to 27 s.", "Together these used 2.9 vCPU-hours."]}}